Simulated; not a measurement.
{"formula": "ZrCo2", "space_group": "Fd-3m", "property": "phonon-limited electrical resistivity", "method": {"name": "An attempt at harmonic phonons and their coupling to each spin's electrons by linear response in PBEsol, without spin–orbit coupling", "program": "dft", "known_error": "It leaves out magnons and disorder of the spins, and in our tests it gave 0.24 to 0.79 times the measured resistivities of seven magnets that are ordered at 300 K, and Fe's current a polarisation of 21%, against 77% measured in a film (arXiv:2412.20531)."}, "notes": ["It's in PBEsol since we don't run r²SCAN's linear response on magnets.", "The remaining notes are on the crystal's structure and ground state.", "r²SCAN puts the magnetic metals Cr, Fe and Co too low in energy beside many of their compounds, so one that has been made can seem unstable, most of all where that element is among its competing phases.", "r²SCAN can give a metal moments that are too large, or that the real one lacks, and can choose the wrong order."], "structure": {"origin_choice": 2, "cell": {"a": 6.946}, "sites": [["Zr", "8a", 0.125, 0.125, 0.125], ["Co", "16d", 0.5, 0.5, 0.5]], "relaxed_in": "r²SCAN", "starting_structure": "a measured one from the Crystallography Open Database"}, "values": {"resistivity_300K_microohm_cm": null}, "ground_state": {"method": "r²SCAN", "program": "dft", "energy_above_hull_meV_per_atom": 34, "magnetic_order": "ferromagnetic"}, "notes_on_the_results": {"notes": ["No value is given. PBEsol loses its moments, so the response would be of another state than the ground state's. Either state may be the real one."]}, "run_times": {"this_property": ["PBEsol single point, 3 runs (6 atoms): from 3 s (5×5×5 k-mesh, spin-polarised) to 24 s (10×10×10 k-mesh, spin-polarised) on 4 vCPUs, summing to 31 s.", "PBEsol relaxation (6 atoms, 432 k-points, spin-polarised, 6 steps): 6 s on 4 vCPUs (Intel Xeon 6975P-C).", "Together these used 2.5 vCPU-minutes."]}}